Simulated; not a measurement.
{"film": "amorphous CaMgSi₂O₆", "gas": "H₂", "method": "Plane-wave PAW DFT in VASP 6.6.1, at Γ, in fixed periodic cells with one neutral molecule or atom of the gas. The learned potential PET-MAD-S 1.6, with D3, proposed the sites and paths, and chose the optimiser's steps. Any structure here was then relaxed on r²SCAN+rVV10's own forces, with a cutoff of 400 eV and VASP's standard PAW datasets for most non-metals. Those settings also gave the vibrations, and leave multiple bonds such as N₂'s about 1% too long. Energies are single points at those structures, with more accurate datasets and a cutoff of 600 eV, in r²SCAN+rVV10, rev-vdW-DF2, PBE0-D3(BJ) and r²SCAN. The last lacks long-range dispersion, and any of them may prefer another site or path than the first's. Spin is assumed to be absent. Energies have no zero-point or thermal term, unless they say so.", "cells": "The film is modelled by 6 periodic cells, with no surface, which were chosen from 8 for a low energy, a wide gap and few dangling bonds. First the learned potential PET-MAD-S 1.6 quenched them from the melt at a median of about 70 K/ps, with springs to keep hot anions from pairing. r²SCAN, in an earlier build of our DFT code, then aged each by keeping whichever of over 100 local disturbances lowered it, and r²SCAN+rVV10 relaxed it to zero stress. This case tried 5 of them, with their atoms relaxed again in VASP.", "check_against_measurements": "This case has no verdict of its own. r²SCAN+rVV10's medians, with zero-point energy, were compared with measurements by marks that were set beforehand. For He, Ne, H₂, O₂, Ar and N₂ in plain, melt-quenched amorphous SiO₂ they're 0.07 eV from silica glass's heats of solution on average, and five bind too strongly. That passes the mark of 0.1 eV, but is 64% of their mean size, so it shows little more than that they're small. SiO₂ of ordinary density that was built by bond switching does the same.", "known_errors": "These are in r²SCAN+rVV10, with percentages of the values' mean size. A case's cells scatter by 0.12 eV (33%) on average, as a standard deviation, so a median of five is itself rough. In cells of 22 films, nearly all of light elements, eight k-points, relaxing at the final settings, or single points in a second code (our DFT code) each moved the value by at most 0.006 eV (under 2%) on average, as did eight copies of the cell with one molecule, in the learned potential. A harder search from another seed found a site more than 0.05 eV lower in 1 of 30 cells, by 0.38 eV (57% of that one).", "film_alone": {"atoms_in_a_cell": {"Ca": 11, "Mg": 11, "O": 66, "Si": 22}, "density_g_per_cm3": 2.78, "median_gap_at_Γ_eV": {"r²SCAN+rVV10": 4.52, "rev-vdW-DF2": 3.96, "PBE0-D3(BJ)": 6.47, "r²SCAN": 4.63}}, "definitions": "A cell's energy of solution is that of moving one molecule or atom from the vacuum to the lowest site found in that cell, and is negative where it binds. The gas has to stay whole, with no new covalent bond, though it may bind to a metal's ion, and H₂O, NH₃, HF and H₂ to any cation. The potential relaxed it from dozens of starts in each cell, and r²SCAN+rVV10 from the lowest few of those. A real film also has rare sites that cells so small lack, which could hold the first of a gas more tightly. The gas's vibrations are harmonic, with the film held. One whose force constant is negative or under 0.05 eV/Å² is listed as soft, and is raised to that wherever it's used. The film's strain energy is that of its atoms as they stand, with the gas taken away, minus the relaxed film's. Two of the film's atoms count as bonded up to 0.33 Å beyond their covalent radii's sum, but not a metal to a metal, Si or Ge, nor two cations that only share an edge. A bond is listed as broken or made only if their distance also changes by more than 0.5 Å.", "cells_with_a_value": 5, "free_gas_in_r²SCAN+rVV10": {"bonds_Å": [0.742], "wavenumbers_per_cm": [4400]}, "median_energy_of_solution_eV": {"r²SCAN+rVV10": -0.05, "rev-vdW-DF2": 0.01, "PBE0-D3(BJ)": -0.06, "r²SCAN": 0.07}, "methods_with_dispersion_agree": {"on_the_sign": false, "spread_eV": 0.07}, "r²SCAN+rVV10's_median_with_the_gas's_zero-point_energy_eV": 0.08, "by_cell": {"cell 1": {"energy_above_the_free_gas_eV": {"r²SCAN+rVV10": 0.01, "rev-vdW-DF2": 0.08, "PBE0-D3(BJ)": -0.05, "r²SCAN": 0.11}, "r²SCAN+rVV10": {"zero-point_energy_above_the_free_gas's_eV": 0.13, "gas's_wavenumbers_per_cm": [180, 320, 490, 510, 710, 4290], "gas's_bonds_Å": [0.75], "nearest_contacts_Å": "H···O 2.18, H···O 2.37, H···O 2.42, H···Ca 2.50, H···O 2.78, H···O 2.84", "gas's_Bader_charge": -0.01, "from_its_centre_to_the_untouched_film's_nearest_atom_Å": 2.4, "film's_largest_move_Å": "O 0.20", "film's_strain_energy_eV": 0.05, "film's_bonds_changed": "none", "gas's_atoms_from_its_centre_Å": "H -0.10 0.15 0.33; H 0.10 -0.15 -0.33", "film's_atoms_within_4_Å_of_that_centre": "Ca 0.81 -2.01 1.18; O -1.27 1.17 1.87; O 0.72 1.03 -2.29; O -0.04 -2.53 -0.70; O 2.21 1.66 0.98; O 1.28 -0.31 2.69; O -2.43 1.77 -0.32; O -2.13 -0.24 -2.17; O 2.10 -1.32 -2.06; Si -2.73 1.21 1.23; Si 1.45 -0.19 -2.99; Ca -0.04 3.10 1.43; Mg -0.66 0.09 3.36; Si 2.05 1.11 2.55; Si -2.84 1.22 -1.80; O -0.80 -1.87 3.03; O -3.71 -0.06 1.17; Si -0.69 -3.47 -1.74; Mg -0.70 1.44 -3.62; O 0.07 3.89 -0.73; O 3.05 -2.20 1.30"}}, "cell 2": {"energy_above_the_free_gas_eV": {"r²SCAN+rVV10": 0.0, "rev-vdW-DF2": 0.07, "PBE0-D3(BJ)": 0.03, "r²SCAN": 0.13}, "r²SCAN+rVV10": {"zero-point_energy_above_the_free_gas's_eV": 0.15, "gas's_wavenumbers_per_cm": [280, 390, 590, 630, 760, 4200], "gas's_bonds_Å": [0.755], "nearest_contacts_Å": "H···O 2.17, H···Mg 2.29, H···Mg 2.40, H···O 2.57, H···O 2.60, H···O 2.66", "gas's_Bader_charge": -0.02, "from_its_centre_to_the_untouched_film's_nearest_atom_Å": 2.13, "film's_largest_move_Å": "O 0.61", "film's_strain_energy_eV": 0.08, "film's_bonds_changed": {"made": {"Ca–O": 1}}, "gas's_atoms_from_its_centre_Å": "H 0.10 0.26 0.26; H -0.10 -0.26 -0.26", "film's_atoms_within_4_Å_of_that_centre": "Mg 0.78 1.66 -1.42; Mg 2.17 -1.00 0.04; O 0.94 2.25 0.41; O -1.23 1.78 -1.54; O 0.93 -2.42 0.74; O -1.46 -1.48 1.74; O 2.50 0.68 -1.08; Si -0.65 -2.63 0.95; O 0.44 -1.73 -2.30; O -1.35 -2.65 -0.54; O 2.58 -0.13 1.83; Si -2.55 -0.36 2.18; O -1.70 0.86 2.87; O -1.40 -0.32 -3.27; Si -2.07 1.07 -2.72; O 0.49 -0.41 3.54; Si 0.16 -0.68 -3.57; Si -0.57 -3.02 -1.95; O -3.53 0.07 1.03; O 0.93 0.77 -3.51; Si 0.33 3.53 1.13; Si 2.11 -0.57 3.31; Ca 3.03 2.12 1.48"}}, "cell 3": {"energy_above_the_free_gas_eV": {"r²SCAN+rVV10": -0.05, "rev-vdW-DF2": 0.01, "PBE0-D3(BJ)": -0.06, "r²SCAN": 0.07}, "r²SCAN+rVV10": {"zero-point_energy_above_the_free_gas's_eV": 0.13, "gas's_wavenumbers_per_cm": [280, 380, 430, 490, 610, 4320], "gas's_bonds_Å": [0.748], "nearest_contacts_Å": "H···O 2.37, H···O 2.39, H···O 2.52, H···O 2.54, H···Ca 2.55, H···Si 2.82", "gas's_Bader_charge": -0.01, "from_its_centre_to_the_untouched_film's_nearest_atom_Å": 2.56, "film's_largest_move_Å": "O 0.05", "film's_strain_energy_eV": 0.01, "film's_bonds_changed": "none", "gas's_atoms_from_its_centre_Å": "H -0.35 -0.07 0.10; H 0.35 0.07 -0.10", "film's_atoms_within_4_Å_of_that_centre": "Ca -0.82 2.40 -0.33; O 1.75 1.98 -0.09; O -2.43 1.02 0.59; O 2.18 -1.42 -1.00; O -1.75 -2.18 -0.02; O 0.74 -1.75 2.20; O -0.24 -1.95 -2.18; Si 1.27 -1.38 -2.34; O 1.96 0.69 2.19; O 1.04 0.17 -2.86; Si 1.62 2.21 1.57; Si 1.03 -0.39 3.02; O 0.11 2.68 1.79; Mg -3.19 -0.80 0.06; O -1.29 1.88 -2.47; Si -1.45 -2.77 -1.48; Ca -1.42 -2.58 2.10; O -0.21 0.37 3.69; Ca 2.25 -2.86 0.84; O -2.76 -0.70 2.45; Si -3.09 0.85 2.08; Si 3.27 2.16 -0.72"}}, "cell 4": {"energy_above_the_free_gas_eV": {"r²SCAN+rVV10": -0.08, "rev-vdW-DF2": -0.03, "PBE0-D3(BJ)": -0.11, "r²SCAN": 0.03}, "r²SCAN+rVV10": {"zero-point_energy_above_the_free_gas's_eV": 0.11, "gas's_wavenumbers_per_cm": [260, 280, 370, 400, 520, 4310], "gas's_bonds_Å": [0.748], "nearest_contacts_Å": "H···O 2.38, H···O 2.65, H···O 2.71, H···Mg 2.73, H···O 2.79, H···O 2.87", "gas's_Bader_charge": -0.01, "from_its_centre_to_the_untouched_film's_nearest_atom_Å": 2.62, "film's_largest_move_Å": "O 0.07", "film's_strain_energy_eV": 0.02, "film's_bonds_changed": "none", "gas's_atoms_from_its_centre_Å": "H 0.07 0.37 -0.02; H -0.07 -0.37 0.02", "film's_atoms_within_4_Å_of_that_centre": "O -1.78 -1.84 0.78; O 2.25 0.12 -1.62; Mg -2.10 -0.08 1.82; O 1.19 1.17 2.24; O -2.10 1.80 1.00; O -2.01 1.38 -1.73; O 2.20 -2.14 0.01; Si -2.82 1.37 -0.36; Si 3.03 -0.90 -0.62; O 0.84 2.54 -1.81; Si 0.74 -0.01 3.22; Si -2.85 -1.65 -0.41; O -0.81 -0.28 3.21; Si 1.80 1.45 -2.48; O -3.39 -0.13 0.06; O -2.20 -1.78 -1.89; O 1.51 -1.41 2.79; O 3.46 -0.05 0.74; O 0.87 3.51 1.18; Si 1.85 2.66 2.10; Mg -1.05 2.96 -2.25; O 1.08 0.61 -3.71"}}, "cell 5": {"energy_above_the_free_gas_eV": {"r²SCAN+rVV10": -0.21, "rev-vdW-DF2": -0.17, "PBE0-D3(BJ)": -0.24, "r²SCAN": -0.1}, "r²SCAN+rVV10": {"zero-point_energy_above_the_free_gas's_eV": 0.1, "gas's_wavenumbers_per_cm": [150, 210, 330, 380, 670, 4240], "gas's_bonds_Å": [0.753], "nearest_contacts_Å": "H···O 2.42, H···Ca 2.53, H···O 2.74, H···O 2.81, H···O 2.84, H···O 2.95", "gas's_Bader_charge": -0.01, "from_its_centre_to_the_untouched_film's_nearest_atom_Å": 2.6, "film's_largest_move_Å": "O 0.09", "film's_strain_energy_eV": 0.0, "film's_bonds_changed": "none", "gas's_atoms_from_its_centre_Å": "H 0.06 0.34 -0.16; H -0.06 -0.34 0.16", "film's_atoms_within_4_Å_of_that_centre": "Ca 1.57 -0.10 2.09; O -0.62 2.14 -1.64; O -2.80 -1.01 0.02; O -1.32 -1.33 2.38; O 1.87 -2.12 1.16; O 1.86 1.22 -2.32; O 0.13 -0.59 -3.23; O 2.23 -1.47 -1.96; O -1.15 1.71 2.63; Si -2.70 -1.07 1.68; Si 1.71 -0.33 -3.01; Si 0.68 2.38 -2.53; O 3.40 0.83 0.82; Ca -1.87 0.45 -3.17; Ca 0.24 -2.83 -2.42; Si 1.30 -3.58 0.78; Mg -1.94 3.31 -0.70; O -2.91 2.53 0.78; Si -3.09 -2.22 -1.07; Ca 3.70 -1.41 -0.31; O -0.27 -3.78 1.21"}}}, "run_times": ["r²SCAN+rVV10 relaxation and vibrations of the free gas, in VASP (2 atoms): 198 s on 16 vCPUs (AMD EPYC).", "single points in r²SCAN+rVV10, then rev-vdW-DF2, then r²SCAN, then PBE0-D3(BJ), in VASP, 16 runs (2 to 112 atoms): 162 to 2,425 s each on 16 vCPUs (AMD EPYC, Intel Xeon).", "r²SCAN+rVV10 relaxation of the film alone, in VASP, 9 runs (110 atoms): 193 to 596 s each on 16 vCPUs (AMD EPYC, Intel Xeon).", "the search for sites and paths with the learned potential PET-MAD-S 1.6, 5 runs (112 atoms): 2,548 to 10,409 s each on 16 vCPUs (AMD EPYC).", "r²SCAN+rVV10 relaxation of the gas at a site, in VASP, 20 runs (112 atoms): 166 to 483 s each on 16 vCPUs (AMD EPYC, Intel Xeon).", "r²SCAN+rVV10 search for the saddle at a top, in VASP, 39 runs (112 atoms): 364 to 1,870 s each on 16 vCPUs (AMD EPYC, Intel Xeon).", "r²SCAN+rVV10 relaxations from both sides of the highest top, in VASP, 5 runs (112 atoms): 1,135 to 3,412 s each on 16 vCPUs (AMD EPYC, Intel Xeon).", "single points in r²SCAN+rVV10, in VASP, 10 runs (110 atoms): 262 to 418 s each on 16 vCPUs (AMD EPYC, Intel Xeon).", "r²SCAN+rVV10 vibrations of the gas in the held film, in VASP, 10 runs (112 atoms): 577 to 1,019 s each on 16 vCPUs (AMD EPYC, Intel Xeon)."]}